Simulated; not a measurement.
{"formula": "AuSc4Se3", "space_group": "P2/c", "property": "relaxed structure and formation energy", "method": {"name": "r²SCAN", "program": "our DFT code", "known_error": "On compounds other than oxides and halides in our tests, it missed measured formation enthalpies by 0.06 eV per atom and volumes by 1.6% on average. Its competing phases and elements may have used any of our builds. Put on one zero, their energies agreed within 0.13 meV per atom in nine of ten, but about one magnetic run in fifty ended in another state."}, "notes": ["A learned potential took the relaxation's first steps, and DFT finished it. No distortion of lower symmetry was looked for, except any that an order of spins or orbitals brings, so the crystal may be unstable against one.", "The values with spin–orbit coupling rest on a further run, with no atom moved. All the others leave it out. In our tests on six compounds, our DFT code and VASP differed by 0.01 eV per atom on average in the coupling's effect on the formation energy.", "The hull is built from a list of measured and predicted phases of these elements, in the same method. Most of those were relaxed by a learned potential and then loosely by DFT, which in a few left the potential's cell as it was.", "In our tests the cohesive energies of 22 transition metals missed by 0.4 eV per atom on average, and a compound carries its elements' errors in proportion.", "The states at the Fermi level are averaged over about 0.1 eV.", "A label such as Sc1 counts that element's sites, in the structure's order.", "The formation energy is relative to fcc Au, hcp Sc (ferromagnetic in r²SCAN, unlike the real metal; the moments lower that metal by about 40 meV per Sc atom) and trigonal Se.", "Our list of phases has no other structure of this formula, so none was compared."], "structure": {"cell": {"a": 6.851, "b": 7.782, "c": 6.617, "beta": 109.24}, "sites": [["Au", "2e", 0, 0.118, 0.25], ["Sc", "4g", 0.2432, 0.3672, 0.4956], ["Sc", "4g", 0.2504, 0.1265, 0.0011], ["Se", "2e", 0, 0.6215, 0.25], ["Se", "2f", 0.5, 0.3823, 0.25], ["Se", "2f", 0.5, 0.8727, 0.25]], "relaxed_in": "r²SCAN", "before_relaxation": {"source": "a calculated one from the Alexandria database", "space_group": "P2/c", "cell": {"a": 6.861, "b": 7.789, "c": 6.645, "beta": 109.42}, "sites": [["Au", "2e", 0, 0.1174, 0.25], ["Sc", "4g", 0.2445, 0.3716, 0.4996], ["Sc", "4g", 0.256, 0.1293, 0.0007], ["Se", "2e", 0, 0.6232, 0.25], ["Se", "2f", 0.5, 0.3815, 0.25], ["Se", "2f", 0.5, 0.8736, 0.25]]}}, "values": {"formation_energy_eV_per_atom": -1.553, "energy_above_hull_meV_per_atom": 38, "cohesive_energy_eV_per_atom": 4.94, "band_gap_eV": 0.0, "states_at_fermi_level_per_eV_per_atom": 0.52, "unenhanced_sommerfeld_coefficient_mJ_per_K2_per_mol_of_atoms": 1.23, "density_g_per_cm3": 6.12, "volume_Å3_per_atom": 20.82, "magnetic_order": "none", "formation_energy_with_spin_orbit_eV_per_atom": -1.568, "band_gap_with_spin_orbit_eV": 0.0, "states_at_fermi_level_with_spin_orbit_per_eV_per_atom": 0.54, "dimensions_of_bonding": 3, "is_polar": false, "nearest_neighbours_Å": {"Au–Sc": 2.72, "Sc–Se": 2.73}, "neighbours": {"Au": "6 Sc (2 at 2.72, 2 at 2.73 and 2 at 2.74 Å) [octahedron]", "Sc1": "1 Au at 2.72 Å and 5 Se at 2.73 to 2.79 Å", "Sc2": "2 Au at 2.73 and 2.74 Å and 4 Se (1 at 2.75, 2 at 2.77 and 1 at 2.78 Å)", "Se1": "6 Sc (2 at 2.73, 2 at 2.75 and 2 at 2.77 Å)", "Se2": "6 Sc (2 at 2.76, 2 at 2.78 and 2 at 2.79 Å)", "Se3": "6 Sc (2 at 2.73, 2 at 2.75 and 2 at 2.77 Å)"}, "shortest_distances_of_other_pairs_Å": {"Au–Au": 3.78, "Sc–Sc": 3.78}, "lowest_mixture_of_other_formulas": [{"formula": "ScSe", "space_group": "P6_3/mmc", "share_of_atoms": 0.75, "formation_energy_eV_per_atom": -1.836, "structure_is_by_analogy": true}, {"formula": "ScAu", "space_group": "Cmcm", "share_of_atoms": 0.25, "formation_energy_eV_per_atom": -0.86, "structure_is_by_analogy": true}], "energy_above_that_mixture_meV_per_atom": 38}, "notes_on_the_results": {"notes": ["Through its 5 Se, Sc1 shares edges with 8 Sc, and corners with 9 Sc (Sc–Se–Sc 86 to 179°). Through its 4 Se, Sc2 shares edges with 5 Sc, and corners with 10 Sc (Sc–Se–Sc 86 to 180°). That count leaves out Au.", "The ScSe in the mixture lies 33 meV per atom below a measured form, which is in space group Fm-3m (COD 1537916).", "The ScAu in the mixture lies 5 meV per atom below a measured form, which is in space group Pm-3m (COD 1510291).", "No lower state came from starting with parallel or opposed spins."]}, "run_times": {"relaxation_and_ground_state": ["The learned potential PET-MAD, first guess at the structure, which DFT may not use (16 atoms): 13 s on 4 vCPUs (AMD EPYC).", "Our DFT code, r²SCAN single point (16 atoms, 36 k-points, spin-polarised): 47 s on 4 vCPUs (Intel Xeon).", "Our DFT code, r²SCAN single point, 11 runs (16 atoms): from 6 s (120 k-points, light settings) to 41 s (120 k-points, spin-polarised, light settings) on 16 vCPUs, summing to 3.9 min.", "Our DFT code, r²SCAN relaxation (16 atoms, 120 k-points, 5 steps): 33 s on 16 vCPUs (Intel Xeon).", "Our DFT code, r²SCAN single point with band energies (16 atoms, 144 k-points, bands at 234 k-points): 16 s on 16 vCPUs (AMD EPYC).", "Our DFT code, r²SCAN single point with density of states (16 atoms, 60 k-points, 480-point k-mesh for the density of states): 22 s on 16 vCPUs (Intel Xeon).", "Our DFT code, r²SCAN+SOC single point with density of states (16 atoms, 60 k-points, 480-point k-mesh for the density of states): 54 s on 16 vCPUs (AMD EPYC).", "Together these used 99 vCPU-minutes."]}}